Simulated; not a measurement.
{"material": "amorphous SiO₂/largely crystalline HfO₂ with an oxide layer of 75% Mg and 25% Ca", "family": "dipole layers between amorphous silica and largely crystalline hafnia", "design": {"dopant": "Mg", "codopant": "Ca", "share": 25}, "added_cations_1e14_per_cm2": {"Ca": 1.81, "Mg": 5.44}, "method": "Learned potentials made this structure. NEP89 quenched the two films, and PET-MAD relaxed them, and then, with every mass set to 25 u, melted the middle of the stack at 5000 K, held it at 3200 K for 4.5 ps, cooled it to 1400 K in 9 ps and then to 100 K, and relaxed it. r²SCAN at 500 eV (PAW, Γ point, dipole correction) then relaxed it for up to 12 steps, towards 0.12 eV/Å. Atoms tagged 0 stayed where the potentials put them, and those tagged 2 moved as one body. The undoped stacks' and crystalline oxides' values were calculated beforehand in the DFT code, with the same PAW files. A threshold shift is the vacuum step of a blank, which is the same stack with a layer of HfO₂, less this stack's.", "check_against_measurements": "This method missed its check: for six elements, differences between mean shifts were 0.32 V off, where 0.25 was allowed and predicting no change gives 0.44. That supports a large change's direction, and not its size. The other quantities are unchecked. No measured shift was compared for Ca.", "limits": "There is no silicon channel, gate metal or fixed charge, and the layer was put at the interface by hand. The potentials have no explicit long-range electrostatics. PET-MAD's energies favour large dipoles more than r²SCAN's do, so it probably exaggerates differences between layers. The slab's free faces can set its gap. The melt's height is fixed by an assumed volume for each oxide, which the added thickness mostly repeats.", "note": "This is one small glass. Its step scatters from glass to glass by 0.6 to 1.2 V, depending on the layer, so only the mean of many is a prediction. A state's shares are as the DFT code divides it among the atoms, and another division would give other shares.", "zero_of_the_shifts": "The blank only adds HfO₂ to HfO₂, which should shift nothing, yet its vacuum step lies 0.26 ± 0.05 V from that of the stack with no layer, for an unknown cause. So the zero of these shifts is unsure by about that much, and those from the blank were mostly more negative than the measured ones.", "threshold_shift_of_all_cells_V": {"mean": -0.391, "standard_error": 0.074, "cells": 128, "mean_from_the_stack_with_no_layer": -0.126}, "r2SCAN": {"vacuum_step_hafnia_less_silica_eV": -1.456, "slab_gap_eV": 3.961, "highest_filled_state_shares": {"Si": 0.0, "O": 0.94, "Hf": 0.01, "Mg": 0.05, "Ca": 0.0}, "lowest_empty_state_shares": {"Si": 0.0, "O": 0.4, "Hf": 0.6, "Mg": 0.0, "Ca": 0.0}, "threshold_shift_V": 0.083, "largest_force_left_eV_per_angstrom": 0.084, "dopants": {"Ca": {"effective_coordination_number": 5.23, "oxygen_bond_angstrom": 2.379, "share_of_its_oxygens_on_Si": 0.6, "share_of_its_oxygens_on_Hf": 0.5}, "Mg": {"effective_coordination_number": 4.0, "oxygen_bond_angstrom": 2.0, "share_of_its_oxygens_on_Si": 0.53, "share_of_its_oxygens_on_Hf": 0.53}}, "Si_O_Si_bridges": 43, "oxygens_on_one_Si": 11, "O_O_bonds": 0}, "structure_from_the_learned_potentials": {"cell_angstrom": [10.5, 10.5, 28.0], "elements": "Si Si Si O Si O Si O O O O Si Si Si Si O O Si O Si Si O O Si O Si O O Si O O Si O Si O Si Si O Si Si Si O O O O O O O O Si O O O O Si O O O O O O O O O O O O O O O O O O Hf Hf O O O O O O O O O Hf O O O O O O O O Hf O O O Hf O Hf O O Hf O Hf Hf Hf O O O Hf O O Hf Hf O O Hf O O Hf Hf O O O Hf Hf O O Hf Hf O Hf O O O O Hf Hf O O Hf O O Mg O Mg O O Ca O Mg O O Mg O Mg Ca Mg O", "tags": "1011110001110111010111011010011010000100011100000101010010010000010101112111121121112221222121112212112211222222221122221121211112112121121212211111111111111111", "positions_angstrom": [[6.12, 7.343, 11.371], [4.583, 10.281, 6.259], [5.657, 4.886, 12.926], [0.83, 1.322, 11.58], [2.028, 7.819, 11.014], [8.115, 3.873, 10.297], [7.96, 3.932, 8.645], [3.571, 0.845, 5.501], [2.392, 4.998, 7.763], [0.077, 1.955, 15.376], [5.924, 6.897, 9.831], [8.725, 8.476, 11.94], [2.43, 1.911, 6.018], [2.23, 2.027, 11.061], [4.95, 2.776, 10.69], [2.731, 0.964, 9.913], [4.439, 0.126, 7.862], [10.127, 3.511, 15.327], [9.932, 1.533, 7.517], [7.594, 2.92, 11.522], [9.774, 0.924, 11.352], [6.622, 6.113, 12.338], [4.771, 2.489, 9.04], [3.902, 8.946, 12.809], [6.153, 1.57, 14.94], [3.667, 1.329, 8.664], [2.947, 6.772, 9.956], [2.744, 3.464, 5.59], [8.448, 7.494, 6.816], [1.648, 6.736, 12.093], [5.018, 4.308, 11.229], [3.612, 7.319, 6.546], [8.896, 4.079, 14.51], [7.721, 10.218, 6.078], [0.664, 5.128, 5.897], [2.115, 6.365, 8.595], [6.062, 6.389, 8.285], [8.797, 2.01, 12.123], [2.249, 4.91, 6.138], [8.604, 1.15, 8.371], [9.87, 1.815, 5.914], [6.363, 1.993, 10.985], [0.901, 8.508, 10.006], [9.227, 7.446, 10.769], [9.361, 3.34, 5.576], [0.924, 1.578, 5.449], [7.606, 2.42, 8.186], [9.434, 7.773, 8.094], [8.337, 8.736, 5.776], [10.223, 7.494, 9.483], [4.711, 6.505, 7.424], [2.766, 9.139, 11.654], [7.852, 10.403, 7.69], [9.434, 9.951, 11.909], [9.651, 4.77, 6.32], [9.295, 4.494, 7.892], [0.578, 6.168, 9.11], [6.132, 10.405, 5.732], [3.072, 6.178, 5.49], [6.822, 3.607, 12.824], [4.128, 8.732, 5.96], [7.008, 7.414, 7.51], [8.808, 6.131, 5.986], [6.715, 4.896, 8.274], [2.352, 7.602, 7.556], [3.328, 8.48, 14.267], [8.712, 0.802, 5.334], [4.753, 7.717, 12.142], [2.51, 1.845, 7.645], [9.183, 0.92, 9.842], [7.116, 8.628, 11.531], [6.096, 5.044, 14.707], [8.818, 1.531, 22.592], [3.312, 6.777, 18.509], [8.465, 10.231, 18.484], [3.14, 1.564, 14.798], [2.166, 1.346, 18.73], [8.788, 3.282, 20.638], [3.852, 2.045, 11.768], [9.914, 1.576, 18.858], [1.133, 8.517, 22.666], [4.697, 8.469, 18.893], [6.07, 8.131, 15.112], [1.864, 6.831, 17.0], [4.942, 5.02, 21.122], [8.821, 8.524, 22.602], [8.785, 10.271, 20.646], [4.548, 6.674, 16.842], [6.062, 3.273, 20.826], [3.572, 1.524, 22.604], [8.791, 6.782, 20.637], [4.693, 1.525, 18.828], [0.818, 6.776, 20.837], [3.246, 3.192, 18.552], [4.33, 3.464, 16.832], [9.933, 5.073, 19.008], [3.573, 8.515, 22.592], [7.532, 6.773, 22.218], [1.696, 3.172, 17.222], [10.198, 5.028, 21.124], [7.134, 6.605, 16.953], [6.986, 3.272, 16.865], [7.526, 3.277, 22.218], [3.539, 6.753, 20.644], [8.496, 6.703, 18.531], [3.335, 10.213, 18.521], [10.198, 8.523, 21.135], [3.532, 10.276, 20.648], [3.533, 3.264, 20.638], [3.571, 5.011, 22.598], [10.198, 1.525, 21.13], [1.131, 1.526, 22.661], [1.128, 5.026, 22.656], [7.529, 10.275, 22.226], [5.978, 8.422, 17.087], [7.345, 4.952, 18.766], [0.81, 3.275, 20.84], [2.283, 10.271, 22.236], [6.382, 8.521, 22.65], [0.811, 10.273, 20.852], [8.435, 3.266, 18.517], [5.844, 4.98, 17.242], [6.377, 5.024, 22.648], [2.204, 5.044, 18.785], [8.818, 5.032, 22.589], [0.739, 5.131, 17.369], [5.93, 1.404, 17.006], [7.418, 8.477, 18.635], [2.062, 3.583, 10.886], [2.281, 6.767, 22.229], [0.652, 8.458, 17.447], [2.145, 8.532, 18.836], [4.941, 1.525, 21.128], [9.923, 8.475, 19.035], [6.379, 1.53, 22.651], [7.381, 1.488, 18.569], [9.852, 6.814, 16.994], [4.949, 8.519, 21.126], [0.675, 1.3, 17.236], [6.057, 10.274, 20.842], [9.883, 10.119, 17.062], [2.282, 3.271, 22.227], [6.064, 6.77, 20.828], [4.706, 5.029, 18.948], [7.143, 3.295, 14.798], [0.938, 4.508, 15.286], [2.665, 3.275, 15.45], [8.694, 8.097, 13.483], [7.103, 10.206, 16.816], [6.965, 9.861, 14.11], [1.884, 10.107, 16.82], [4.611, 1.521, 13.581], [4.556, 10.183, 16.85], [4.875, 10.186, 13.122], [4.503, 6.84, 14.709], [9.656, 3.693, 16.948], [3.215, 10.196, 15.31], [8.013, 6.416, 14.702], [2.831, 5.209, 11.697], [4.09, 5.238, 13.34]]}, "structure_after_r2SCAN": {"cell_angstrom": [10.5, 10.5, 28.0], "elements": "Si Si Si O Si O Si O O O O Si Si Si Si O O Si O Si Si O O Si O Si O O Si O O Si O Si O Si Si O Si Si Si O O O O O O O O Si O O O O Si O O O O O O O O O O O O O O O O O O Hf Hf O O O O O O O O O Hf O O O O O O O O Hf O O O Hf O Hf O O Hf O Hf Hf Hf O O O Hf O O Hf Hf O O Hf O O Hf Hf O O O Hf Hf O O Hf Hf O Hf O O O O Hf Hf O O Hf O O Mg O Mg O O Ca O Mg O O Mg O Mg Ca Mg O", "tags": "1011110001110111010111011010011010000100011100000101010010010000010101112111121121112221222121112212112211222222221122221121211112112121121212211111111111111111", "positions_angstrom": [[6.186, 7.18, 11.39], [4.583, 10.281, 6.259], [5.754, 4.687, 12.928], [0.874, 1.192, 11.584], [2.049, 7.745, 10.992], [8.168, 3.824, 10.283], [7.96, 3.932, 8.645], [3.571, 0.845, 5.501], [2.392, 4.998, 7.763], [0.265, 1.696, 14.973], [5.964, 6.839, 9.838], [8.807, 8.335, 11.901], [2.43, 1.911, 6.018], [2.272, 1.935, 11.099], [5.005, 2.708, 10.662], [2.723, 0.926, 9.892], [4.439, 0.126, 7.862], [10.4, 3.272, 14.91], [9.932, 1.533, 7.517], [7.663, 2.783, 11.428], [9.824, 0.808, 11.317], [6.699, 5.944, 12.339], [4.771, 2.489, 9.04], [3.977, 8.771, 12.695], [6.42, 1.304, 14.663], [3.667, 1.329, 8.664], [2.953, 6.728, 9.943], [2.744, 3.464, 5.59], [8.448, 7.494, 6.816], [1.685, 6.692, 12.107], [5.074, 4.218, 11.252], [3.612, 7.319, 6.546], [9.148, 3.86, 14.128], [7.721, 10.218, 6.078], [0.664, 5.128, 5.897], [2.115, 6.365, 8.595], [6.062, 6.389, 8.285], [8.83, 1.872, 12.083], [2.249, 4.91, 6.138], [8.604, 1.15, 8.371], [9.87, 1.815, 5.914], [6.421, 1.888, 10.865], [0.89, 8.444, 10.026], [9.222, 7.301, 10.714], [9.361, 3.34, 5.576], [0.924, 1.578, 5.449], [7.606, 2.42, 8.186], [9.434, 7.773, 8.094], [8.337, 8.736, 5.776], [10.229, 7.442, 9.454], [4.711, 6.505, 7.424], [2.873, 9.045, 11.538], [7.852, 10.403, 7.69], [9.452, 9.828, 11.83], [9.651, 4.77, 6.32], [9.295, 4.494, 7.892], [0.582, 6.128, 9.083], [6.132, 10.405, 5.732], [3.072, 6.178, 5.49], [6.874, 3.414, 12.72], [4.128, 8.732, 5.96], [7.008, 7.414, 7.51], [8.808, 6.131, 5.986], [6.715, 4.896, 8.274], [2.352, 7.602, 7.556], [3.368, 8.309, 14.124], [8.712, 0.802, 5.334], [4.771, 7.469, 12.106], [2.51, 1.845, 7.645], [9.216, 0.867, 9.817], [7.166, 8.468, 11.604], [6.322, 4.738, 14.62], [9.15, 1.236, 22.19], [3.588, 6.483, 18.147], [8.808, 9.945, 18.085], [3.362, 1.408, 14.547], [2.474, 1.096, 18.324], [9.12, 2.986, 20.236], [3.937, 1.929, 11.704], [10.247, 1.302, 18.424], [1.466, 8.222, 22.264], [4.996, 8.193, 18.529], [6.197, 7.882, 14.82], [2.18, 6.536, 16.588], [5.274, 4.724, 20.72], [9.154, 8.228, 22.2], [9.117, 9.975, 20.244], [4.833, 6.4, 16.538], [6.394, 2.977, 20.424], [3.904, 1.228, 22.202], [9.123, 6.486, 20.234], [5.007, 1.251, 18.477], [1.15, 6.48, 20.435], [3.541, 2.93, 18.159], [4.656, 3.187, 16.475], [10.254, 4.781, 18.611], [3.906, 8.219, 22.19], [7.864, 6.477, 21.816], [2.0, 2.93, 16.801], [10.53, 4.732, 20.721], [7.428, 6.37, 16.602], [7.31, 2.965, 16.554], [7.859, 2.981, 21.816], [3.871, 6.457, 20.242], [8.82, 6.426, 18.141], [3.608, 9.94, 18.152], [10.53, 8.227, 20.733], [3.865, 9.981, 20.245], [3.866, 2.968, 20.236], [3.904, 4.715, 22.196], [10.531, 1.229, 20.728], [1.463, 1.23, 22.258], [1.461, 4.73, 22.254], [7.862, 9.979, 21.824], [6.265, 8.148, 16.792], [7.673, 4.681, 18.375], [1.142, 2.979, 20.438], [2.615, 9.975, 21.834], [6.715, 8.225, 22.248], [1.144, 9.977, 20.45], [8.766, 2.99, 18.129], [6.154, 4.706, 16.857], [6.709, 4.728, 22.246], [2.488, 4.76, 18.402], [9.151, 4.736, 22.187], [1.036, 4.858, 16.966], [6.24, 1.128, 16.733], [7.747, 8.205, 18.295], [2.077, 3.496, 11.033], [2.614, 6.471, 21.827], [0.964, 8.18, 17.006], [2.438, 8.244, 18.426], [5.274, 1.229, 20.726], [10.262, 8.185, 18.618], [6.712, 1.234, 22.249], [7.712, 1.187, 18.234], [10.147, 6.529, 16.578], [5.282, 8.223, 20.724], [0.996, 1.044, 16.788], [6.389, 9.978, 20.44], [10.194, 9.84, 16.641], [2.614, 2.975, 21.825], [6.396, 6.474, 20.425], [5.003, 4.735, 18.572], [7.456, 2.99, 14.557], [1.219, 4.252, 14.857], [3.033, 3.202, 15.047], [8.906, 7.942, 13.424], [7.406, 9.914, 16.455], [7.154, 9.649, 13.966], [2.184, 9.854, 16.464], [4.866, 1.334, 13.385], [4.856, 9.942, 16.519], [4.981, 9.973, 13.021], [4.527, 6.737, 14.563], [9.939, 3.478, 16.53], [3.508, 10.059, 15.017], [8.277, 6.13, 14.435], [2.82, 5.119, 11.812], [4.176, 4.982, 13.434]]}, "run_times": ["melt and quench of 2 cells with the learned potential PET-MAD, 64 runs (160 atoms): 2,763 to 6,867 s each on 4 vCPUs (AMD EPYC).", "r²SCAN relaxation, 128 runs (160 atoms): 96 to 1,149 s each on 16 vCPUs (AMD EPYC, Intel Xeon).", "HSE06 single point, 4 runs (160 atoms): 396 to 776 s each on 16 vCPUs (AMD EPYC, Intel Xeon)."]}